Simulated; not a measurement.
{"formula": "Co4RhIr3", "space_group": "C2/m", "property": "altermagnetism and spin splitting", "method": {"name": "r²SCAN", "program": "dft", "known_error": "Its classing of a given order agreed with a second analysis for all 137 antiferromagnets in our tests, so it is as sure as the calculated order and structure."}, "notes": ["These values belong to the calculated collinear order, which may well not be the real one, and another order would have others.", "The values leave out spin–orbit coupling.", "The remaining notes are on the crystal's structure and ground state.", "r²SCAN puts the magnetic metals Cr, Fe and Co too low in energy beside many of their compounds, so one that has been made can seem unstable, most of all where that element is among its competing phases.", "r²SCAN can give a metal moments that are too large, or that the real one lacks, and can choose the wrong order."], "caution": "The crystal's structure or ground state is in some doubt; see the notes after the results.", "values": {"is_altermagnet": false, "largest_spin_moment_within_a_sphere_μB": 2.04}, "structure": {"cell": {"a": 16.957, "b": 2.648, "c": 4.532, "beta": 94.65}, "sites": [["Co", "4i", 0.1279, 0, 0.3729], ["Co", "4i", 0.2515, 0, 0.733], ["Rh", "2a", 0, 0, 0], ["Ir", "2d", 0, 0.5, 0.5], ["Ir", "4i", 0.3686, 0, 0.1271]], "relaxed_in": "r²SCAN", "starting_structure": "a calculated one from the Alexandria database"}, "ground_state": {"method": "r²SCAN", "program": "dft", "energy_above_hull_meV_per_atom": 76, "magnetic_order": "antiferromagnetic", "kind_of_order_is_decided_in_this_method": false}, "notes_on_the_results": {"notes": ["In the calculated order, spins are parallel out to 4.56 Å, and opposed in all of the Co1–Co1 pairs at 4.58 Å and in none of the Co1–Co2 pairs at 4.58 Å. An element's sites are numbered as they come in the structure. The real crystal's pattern can be another.", "It isn't an altermagnet, since a translation takes one spin's atoms to the other's, which makes the two spins' bands the same at every k-point. None of the orders that were searched is one.", "The remaining notes are on the crystal's structure and ground state.", "The magnetic order is undecided, since the lowest states are too close to rank with confidence."]}}